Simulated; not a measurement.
{"property": "capture of carriers at a defect's level", "host": "crystalline InGaZnO₄, with Ga and Zn ordered in rows", "formula": "InGaZnO4", "space_group": "P2/m", "defect": "Zn on a site of Ga next to a vacancy of Ga", "symbol": "Zn_Ga–v_Ga", "level": "(-2/-3)", "method": "Every value is calculated by DFT, and not measured, in our plane-wave PAW DFT code. Each is under its method's name: the screened hybrid HSE06; DD-r²SCAN, which is r²SCAN with a share of 1/ε∞ = 0.247 of unscreened exact exchange; the middle-range hybrid HISS; or plain r²SCAN, whose gap is too narrow. The cell has 168 sites, on r²SCAN's lattice, with one mean-value k-point and smooth cutoffs centred on 510 eV (HSE06 and HISS) and 540 eV (DD-r²SCAN and r²SCAN). Each charge's start came from a search of many sites, shapes and spins in r²SCAN and HSE06, on an earlier build. HSE06 relaxed those starts. To find two states that a downhill path joins, one charge's structure is then given the other charge and relaxed. Each method relaxed both states at those spins, and followed each along the line through the minima, with closed shells kept unpolarised. Lower electronic states were searched for at both minima's structures, and not at the other points. The points take a looser SCF tolerance than the default, which moved a test's energy by under 0.2 meV. Where the carrier leaves its orbital on the defect, the difference of the two curves is extended as a straight line. Levels have Kumagai and Oba's correction (Phys. Rev. B 89, 195205), and count from that method's own band edges. The ions beyond the cell are added, as a second vibration that a point charge displaces, to the relaxation energies, Huang–Rhys factors, light, barriers and cross-sections. Cross-sections follow Alkauskas, Yan and Van de Walle (Phys. Rev. B 90, 075202), on each method's anharmonic curves. All take HSE06's electron–phonon coupling with the bands within 26 meV of the edge, uncorrected for the cell's charge, and a point charge's Sommerfeld factor at HSE06's harmonic mean mass. That analysis is by our own code. There is no spin–orbit coupling, dispersion term, vibrational entropy or narrowing of the gap by vibrations.", "lab_check": {"result": "This kind missed most of the marks that were set before it was compared with measurements. Only its levels passed. The figures are HSE06's, mostly for Si, Ge and GaN, and no gate oxide or silicon nitride was checked.", "levels": "Passed in HSE06 and DD-r²SCAN, and missed in the other two. 55 of 57 were found, and missed by 0.13 eV on average (10% of the gap), and by up to 0.67. DD-r²SCAN's missed by 0.13, HISS's by 0.18 and r²SCAN's by 0.28. Differences within a host missed by 0.14 eV, which is 90% of their mean size, though those over 0.2 eV had the right sign in 93% of pairs. The only three in oxides (Ga₂O₃ and ZnO) were all about 0.4 eV too shallow (34 to 71% of their depth). HSE06's gaps of GaN and AlN are 8% too narrow, and the other hybrids' 5 to 16% too wide. Oxides' gaps may be further off.", "relaxation_energies": "Missed. 20 were too large by 0.17 eV on average (53% of the measured mean), as an offset and not a factor, and the other hybrids' were larger still. In GaN about 0.07 eV of that comes from how the measured ones are defined. Changes within a host were good to 28%, and those over 0.1 eV had the right sign in 96% of pairs. Ten phonon energies were 37% too low, largely as they leave out the ions beyond the cell.", "light": "Missed. All 16 energies were too low, by 0.45 eV on average (17%; DD-r²SCAN's missed by 12% and HISS's by 11%) and by up to 1.3 in ZnO, though changes over 0.2 eV within a host all had the right sign. Ten widths in GaN were within 11% on average, but their order was unreliable.", "cross_sections": "Missed badly. 30 of 44 got a value. The 16 that release under three times their relaxation energy were off by a median factor of 10, and by up to 10⁵. The other 14 were off by a median factor of about 6,000, and by up to 10¹⁰ or more, nearly all too low, as were all 7 at attractive centres.", "barriers": "Missed. The cross-sections' own had a value for only 11, which missed by 0.02 eV on average, or as much as their size. Of the 16 classical barriers on the curves, 8 were under 0.1 eV, and the rest were 0.12 to 2.3 eV. So a high barrier or a small cross-section here doesn't show that the real capture is slow."}, "known_error": "A random sample, of 69 levels of 25 defects, was repeated in HSE06 in a cell about twice as large, at one k-point. In gaps over 2 eV the levels moved by 0.3% of the gap on average, the relaxation energies by 1.5% of their mean and the barriers by 5% of theirs. In narrower gaps those were 1.3%, 7% and 27%, the last mostly in a few cases. Cross-sections typically moved under twofold, but at worst by over 10⁵ (in Ge). By the later, fuller set of those repeats, about one in nine distances between the minima, and one in seven Huang–Rhys factors, moved by 10% or more. Searching 26 crossings in all coordinates changed their barriers by about 20% of their mean, and lowered 5 by over 0.1 eV. In a small cell, VASP's HSE06 repeated 172 sums of the two relaxation energies to 0.3% of their mean in the wider gaps, and to 0.5% in the narrower. In one more it ended in another electronic state, and was 55% higher. A barrier that rests on an extended curve is rough. Searching 61 defects again, with three times the random moves, found a lower state at 7 of their 183 stable charges (4%).", "definitions": "Q is the mass-weighted distance along the straight line from the higher charge's minimum (x = 0) to the lower's (x = 1). A charge's relaxation energy is its energy at the other's structure above its own minimum. Its phonon energy is from the cell's curvature along Q about that minimum, and its Huang–Rhys factor counts the phonons in its relaxation. A barrier on the curves is the least classical energy at which the two states meet, with the carrier at its band's edge. Tunnelling or a crossing off the line can make a real activation energy far lower, and a repulsive centre's field adds to it. Marcus's is (released − λ)²/4λ, for the mean relaxation energy λ, where the two are within twofold. A capture is inverted if it releases more than the final charge's relaxation energy. Light's energies are vertical ones, between the level and that band's edge. They're given where they lie in the gap and both charges keep the carrier on the defect, and don't show that it glows. A width is at half height, for a Gaussian. It takes one vibration along the line for all those in the cell, and so is narrower than they would give wherever soft and stiff ones both take part. A cross-section is for direct capture by many phonons alone, into one final structure, and is the coefficient over √(3kT/m), with the density-of-states mass. It leaves out capture through excited or hydrogen-like states, other vibrations, Auger capture and light, so a real one can be far larger. The carrier is taken to be in its band, though many oxides trap holes by themselves. A host's atom between the sites, with an empty site beside it, has sometimes just swung aside by about 1 Å, with its bonds whole. A small v is a vacancy.", "notes_with_values_in_HSE06_unless_they_name_another_method": ["Some of these results are doubtful; see the notes after them."], "band_gap_eV": {"HSE06": 3.02, "DD-r²SCAN": 4.08, "HISS": 4.04, "r²SCAN": 1.79}, "level_above_valence_band_eV": {"HSE06": 1.51, "DD-r²SCAN": 2.2, "HISS": 2.09, "r²SCAN": 0.9}, "distance_between_the_minima_u½Å": {"HSE06": 4.5, "DD-r²SCAN": 4.52, "HISS": 4.37, "r²SCAN": 1.29}, "longest_move_of_an_atom_Å": {"HSE06": 0.32, "DD-r²SCAN": 0.32, "HISS": 0.3, "r²SCAN": 0.07}, "part_of_each_relaxation_energy_from_ions_beyond_the_cell_eV": 0.26, "states": [{"charge": -2, "net_spin_μB": 0, "structure_in_HSE06": "One Zn lies on a 5-fold site of Ga, with 5 O at 1.96 to 2.38 Å. A 5-fold site of Ga is empty, 3.36 Å from the Zn.", "relaxation_energy_eV": {"HSE06": 0.74, "DD-r²SCAN": 1.04, "HISS": 1.19, "r²SCAN": 0.4}, "phonon_energy_meV": {"HSE06": 21, "DD-r²SCAN": 23, "HISS": 24, "r²SCAN": 28}, "Huang_Rhys_factor": {"HSE06": 26.0, "DD-r²SCAN": 38.0, "HISS": 42.0, "r²SCAN": 8.8}}, {"charge": -3, "net_spin_μB": 1, "structure_in_HSE06": "One Zn lies on a 5-fold site of Ga, with 5 O at 1.96 to 2.34 Å. A 5-fold site of Ga is empty, 3.36 Å from the Zn. Of the host's other atoms, these have drawn together: In–O from 3.38 to 2.48 Å.", "relaxation_energy_eV": {"HSE06": 1.25, "DD-r²SCAN": 1.38, "HISS": 1.46, "r²SCAN": 0.44}, "phonon_energy_meV": {"HSE06": 22, "DD-r²SCAN": 23, "HISS": 24, "r²SCAN": 30}, "Huang_Rhys_factor": {"HSE06": 49.0, "DD-r²SCAN": 53.0, "HISS": 54.0, "r²SCAN": 9.5}}], "electron_capture": {"reaction": "Zn_Ga–v_Ga(-2) + e⁻ → Zn_Ga–v_Ga(-3)", "centre": "repulsive", "energy_released_eV": {"HSE06": 1.51, "DD-r²SCAN": 1.89, "HISS": 1.96, "r²SCAN": 0.89}, "barrier_rests_on_an_extended_curve_in": "HSE06, DD-r²SCAN and HISS", "barrier_on_the_curves_eV": {"HSE06": 0.02, "DD-r²SCAN": 0.06, "HISS": 0.05}, "Marcus's_barrier_eV": {"HSE06": 0.07, "DD-r²SCAN": 0.1, "HISS": 0.08, "r²SCAN": 0.13}, "emitted_light_eV": {"HSE06": 0.26, "DD-r²SCAN": 0.51, "HISS": 0.5, "r²SCAN": 0.45}, "absorbed_light_that_frees_the_carrier_eV": {"HSE06": 2.25, "DD-r²SCAN": 2.92, "HISS": 3.15, "r²SCAN": 1.29}, "no_cross_section": "No usable electron–phonon coupling was obtained."}, "hole_capture": {"reaction": "Zn_Ga–v_Ga(-3) + h⁺ → Zn_Ga–v_Ga(-2)", "centre": "attractive", "energy_released_eV": {"HSE06": 1.51, "DD-r²SCAN": 2.2, "HISS": 2.09, "r²SCAN": 0.9}, "barrier_rests_on_an_extended_curve_in": "HSE06, DD-r²SCAN, HISS and r²SCAN", "barrier_on_the_curves_eV": {"HSE06": 0.03, "HISS": 0.07}, "Marcus's_barrier_eV": {"HSE06": 0.07, "DD-r²SCAN": 0.2, "HISS": 0.11, "r²SCAN": 0.14}, "emitted_light_eV": {"HSE06": 0.77, "DD-r²SCAN": 1.16, "HISS": 0.89, "r²SCAN": 0.5}, "its_width_at_0_K_eV": {"r²SCAN": 0.34}, "absorbed_light_that_frees_the_carrier_eV": {"HSE06": 2.76, "DD-r²SCAN": 3.57, "HISS": 3.54, "r²SCAN": 1.34}, "doubts_on_the_cross_section": "A value over 2.1e-14 cm² passes what s-wave scattering allows at 300 K, so it only shows that the capture is very fast.", "direct_multiphonon_cross_section_at_300_K_cm²": {"HSE06": 1.7e-13, "DD-r²SCAN": 2.8e-15, "HISS": 5.1e-14}, "its_range_among_the_hybrids_in_decades": 1.8, "in_HSE06": {"coupling_eV_per_u½Å": 0.0099, "coupling_taken_at": "Zn_Ga–v_Ga(-2)", "Sommerfeld_factor_at_300_K": 53.0, "coefficient_at_300_K_cm³_per_s": 1.4e-06, "cross_section_cm²": {"150 K": 2.6e-13, "450 K": 1.3e-13}, "its_activation_energy_near_300_K_eV": -0.02}}, "agreement_between_methods": {"the_level_lies": {"in the gap's lower half": "HSE06", "in the gap's upper half": "DD-r²SCAN, HISS and r²SCAN"}, "the_lower_barrier_on_the_curves_is": {"neither, within 0.05 eV or both too high": "HSE06 and HISS", "the electron's": "DD-r²SCAN and r²SCAN"}, "the_electron's_capture_is": {"inverted": "HSE06, DD-r²SCAN, HISS and r²SCAN"}, "the_hole's_capture_is": {"inverted": "HSE06, DD-r²SCAN, HISS and r²SCAN"}, "range_of_λ_among_the_hybrids_as_percent_of_its_mean": 28}, "atoms_in_HSE06": {"orbital_that_takes_the_carrier": "By Löwdin's projections at x = 0.5 and one k-point, which can make like atoms differ, it has 60% on O9 (mostly p) and 15% on O6 (mostly p), and 3% on the half of the atoms that is furthest from the defect.", "bonds_and_near_distances_that_change_most_Å_from_-2_to_-3": ["In1–O9 3.117 → 2.481", "O9–O5 4.507 → 4.813", "O6–O9 2.711 → 2.978", "O9–O3 2.920 → 3.143", "In1–O14 2.229 → 2.420", "Zn2–O9 2.061 → 1.959", "O9–Zn3 2.032 → 1.937", "Ga1–O10 2.424 → 2.330", "In1–O13 2.152 → 2.237"], "shortest_distances_between_a_vacancy's_neighbours_Å": ["O–O 2.71 → 2.98 (2.61 in the perfect crystal)", "O–O 2.92 → 3.14 (2.72 in the perfect crystal)", "O–O 2.97 → 3.19 (2.72 in the perfect crystal)", "O–O 3.22 → 3.19 (2.85 in the perfect crystal)", "O–O 3.36 → 3.33 (2.85 in the perfect crystal)", "O–O 3.38 → 3.36 (2.91 in the perfect crystal)"], "columns": "atom | place at x = 0, in Å from the defect's middle | move to x = 1, in Å | moments at x = 0 and 1, in μB | Bader charges likewise", "nearest_atoms": ["Zn1 | -0.82 1.47 0.03 | 0.00 0.00 -0.01 | -0.02 0.02 | 1.35 1.35", "O1 | 0.86 2.37 -0.43 | 0.00 0.01 0.01 | 0.00 0.00 | -1.32 -1.33", "O2 | -0.84 1.39 2.02 | 0.00 0.00 0.00 | 0.00 0.00 | -1.32 -1.32", "O3 | -0.98 -0.46 -0.43 | 0.01 -0.01 0.02 | -0.81 0.81 | -0.77 -0.77", "O4 | -2.54 2.42 -0.31 | -0.01 0.00 0.00 | -0.01 0.00 | -1.33 -1.33", "O5 | 0.77 -1.46 2.08 | -0.01 0.01 -0.01 | -0.02 0.02 | -1.27 -1.27", "O6 | 2.60 -0.43 -0.57 | 0.02 0.01 0.03 | 0.08 0.00 | -1.26 -1.31", "O7 | 0.87 -3.66 -0.46 | 0.00 0.02 0.02 | 0.01 0.00 | -1.30 -1.31", "O8 | -0.81 1.41 -2.34 | 0.00 -0.01 0.03 | -0.05 0.05 | -1.32 -1.32", "O9 | 0.91 -1.44 -2.43 | -0.01 -0.01 -0.31 | 0.80 0.00 | -0.80 -1.33", "Zn2 | 0.82 -3.50 -2.45 | 0.01 0.12 0.03 | 0.01 0.00 | 1.37 1.36", "Zn3 | -0.89 -0.51 -2.56 | 0.08 -0.04 0.02 | -0.02 0.03 | 1.38 1.37", "Ga1 | 2.46 -4.35 0.01 | 0.00 0.00 -0.04 | 0.00 0.00 | 1.97 1.97", "O10 | 2.59 -4.37 -2.41 | 0.00 0.01 0.06 | 0.00 0.00 | -1.35 -1.35", "O11 | 2.47 -0.54 -4.42 | 0.14 0.07 -0.03 | 0.03 0.00 | -1.32 -1.32", "O12 | 0.75 -3.40 -4.51 | 0.00 -0.11 -0.02 | 0.02 0.00 | -1.30 -1.30", "In1 | 0.79 -1.50 -5.54 | 0.04 0.02 0.32 | 0.00 0.00 | 1.97 1.98", "O13 | 2.46 -2.45 -6.54 | -0.03 0.03 0.05 | 0.00 0.00 | -1.31 -1.32", "O14 | -0.88 -2.46 -6.67 | 0.01 0.00 0.03 | 0.00 0.00 | -1.34 -1.34"]}, "curves_in_HSE06": {"columns": "x | Q in u½Å | the cell's energy in eV above its own minimum, of Zn_Ga–v_Ga(-2) | of Zn_Ga–v_Ga(-3). Brackets mark a point that the curve leaves out, as one charge's electrons are changing their state there or before it, and a dash one that wasn't obtained.", "points": ["-1.46 | -6.56 | 2.591 | (4.254)", "-1.07 | -4.84 | 1.400 | (2.966)", "-0.71 | -3.21 | 0.607 | (2.074)", "-0.37 | -1.66 | 0.159 | (1.496)", "0.00 | 0.00 | 0.000 | 0.992", "0.25 | 1.13 | 0.067 | 0.573", "0.50 | 2.25 | 0.242 | 0.262", "0.75 | 3.38 | (0.426) | 0.068", "1.00 | 4.50 | (0.479) | 0.000", "1.36 | 6.14 | (0.779) | 0.177", "1.65 | 7.42 | (1.341) | 0.670", "1.88 | 8.47 | (2.197) | 1.488", "2.08 | 9.36 | – | 2.703"]}, "host_crystal": {"primitive_cell_Å": ["6.6346 0.0248 0.0275", "-1.6479 2.8543 0.0000", "1.6985 0.9806 8.6074"], "supercell_matrix": [[-2, -3, 1], [0, 3, -1], [-1, -3, -1]], "nearest_image_Å": 13.2, "means_over_directions_in_r²SCAN": {"optical_permittivity": 4.05, "static_permittivity": 11.9, "mean_longitudinal_optical_phonon_meV": 70}, "masses_of_one_band_and_valley_in_HSE06": {"electron": {"density_of_states": 0.25, "harmonic_mean": 0.25}, "hole": {"density_of_states": 2.1, "harmonic_mean": 1.7}}}, "notes_on_the_results": {"notes_with_values_in_HSE06_unless_they_name_another_method": ["This Zn_Ga–v_Ga(-2) lies 0.23 eV above the lowest that was found at that charge, and so is metastable. The level between the two charges' lowest states is at 1.73 eV from the valence band's edge.", "Zn_Ga–v_Ga(-2) is never the lowest charge (a negative U), by at least 0.26 eV: -1 and -3 are equal at 2.00 eV from the valence band's edge.", "Zn_Ga–v_Ga(-2) has opposed moments, and may be a broken-symmetry stand-in for its true spin state.", "At the other charge's structure Zn_Ga–v_Ga(-2) has a lower electronic state than the one whose values are given: by 0.06 eV in HISS (net spin 0 μB).", "In the search for starts this pair at -2 and -3 lay above its separated parts at every Fermi level, so there it isn't bound, and would last only while they can't move.", "In HSE06, DD-r²SCAN and HISS Zn_Ga–v_Ga(-3) changes its electronic state on the way to the conduction band, probably as its remaining hole hops to the carrier's atom. Its curve is extended from before that change.", "In HSE06, DD-r²SCAN and HISS the carrier changes its orbital on the defect between the minima. The curves keep to one orbital, so barriers beyond that change are less sure.", "In r²SCAN an atom ended over 0.25 Å from its start, so the values are for another structure than HSE06's."]}, "run_times": ["HSE06 relaxation and search for lower electronic states in our DFT code, 4 runs (167 atoms): 23 to 107 s each on one H100.", "HSE06 in our DFT code: both charges' relaxations, the points of both curves, and the searches for lower electronic states (167 atoms): 360 s on one H100.", "HSE06 relaxation of the perfect supercell, and band edges in the primitive cell, in our DFT code (168 atoms): 20 s on one H200.", "HSE06 electron–phonon couplings with the band edges in our DFT code (167 atoms): 224 s on one H100.", "DD-r²SCAN in our DFT code: both charges' relaxations, the points of both curves, and the searches for lower electronic states (167 atoms): 483 s on one H100.", "DD-r²SCAN relaxation of the perfect supercell, and band edges in the primitive cell, in our DFT code (168 atoms): 27 s on one H200.", "HISS in our DFT code: both charges' relaxations, the points of both curves, and the searches for lower electronic states (167 atoms): 507 s on one H100.", "HISS relaxation of the perfect supercell, and band edges in the primitive cell, in our DFT code (168 atoms): 41 s on one H200.", "r²SCAN in our DFT code: both charges' relaxations, the points of both curves, and the searches for lower electronic states (167 atoms): 1,606 s on 32 vCPUs (Intel Xeon 6975P-C).", "r²SCAN relaxation of the perfect supercell, and band edges in the primitive cell, in our DFT code (168 atoms): 18 s on 32 vCPUs (AMD EPYC)."]}